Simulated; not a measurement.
{"formula": "Pt5AgAs", "space_group": "P4/mmm", "property": "optical response and colour of a metal", "method": {"name": "r²SCAN", "program": "dft", "known_error": "In our tests on 21 metals, its reflectance near 633 nm missed the measured one by 4 percentage points in the median, but by 19 to 28 in copper, TiN and AuAl₂, and in an earlier test by 38 in VN."}, "notes": ["The spectrum is that of independent particles, without local fields or spin–orbit coupling. The free electrons' damping isn't calculated, but taken as 0.1 eV. The transitions between bands are smeared by 0.1 eV, and their lifetimes, which would smooth peaks and dips, are left out.", "A reflectance is a flat surface's at normal incidence, and the colour is that of its mirror reflection in daylight. They and ε are means over polarisations. The film is free-standing and has that mean ε, and the sunlight is AM1.5G. The sphere is far smaller than the wavelength, and a value for a range is a mean over photon energy.", "The lowest plasmon is taken as the first energy at which ε₁ rises through zero with an ε₂ under 2, or under 5 if that zero is sharp. The strongest peak of energy loss can lie far higher. Over 8 eV ε₁ often grazes zero, so the plasmon can be many eV wide, and another zero could have counted. Its energy hasn't been tested against measurement."], "values": {"unscreened_plasma_energy_of_free_electrons_eV": 5.58, "polarisation_of_plasmon_and_onset": "none, as they are those of the mean ε", "lowest_plasmon_eV": 22.47, "interband_onset_eV": null, "reflectance_percent": {"450 nm": 57, "550 nm": 66, "633 nm": 70, "650 nm": 71}, "permittivity_at_633_nm": {"ε1": -15, "ε2": 24}, "interband_ε2": {"0.5 eV": 73, "0.75 eV": 43, "1 eV": 40, "1.25 eV": 34, "1.5 eV": 38, "2 eV": 23, "3 eV": 13, "5 eV": 6.3}, "plasmonic_quality_−ε1/ε2_at_633_nm": 0.63, "colour_CIELAB": {"L*": 85, "a*": 0, "b*": 7, "C*": 7}, "sunlight_absorbed_by_an_opaque_piece_percent": 32, "daylight_through_a_10_nm_film_percent": 21, "width_of_hyperbolic_range_eV": 0.0, "absorption_of_a_small_sphere_in_water_um2_per_um3": {"400 to 700 nm": 16, "700 to 1350 nm": 3.7}, "mean_interband_ε2_from_800_to_2500_nm": 42}, "structure": {"cell": {"a": 3.95, "c": 7.254}, "sites": [["Pt", "1a", 0, 0, 0], ["Pt", "4i", 0, 0.5, 0.2838], ["Ag", "1c", 0.5, 0.5, 0], ["As", "1b", 0, 0, 0.5]], "relaxed_in": "r²SCAN", "starting_structure": "a calculated one from the Alexandria database"}, "ground_state": {"method": "r²SCAN", "program": "dft", "energy_above_hull_meV_per_atom": 46, "magnetic_order": "none"}, "notes_on_the_results": {"notes": ["The mean ε₁ first rises through zero at 5.54 eV, but with an ε₂ of 5.6 that is too damped to count as a plasmon. The lowest zero that is sharp, or has little loss, is the plasmon at 22.47 eV.", "The mean ε₂ of the transitions between bands is already over 1 at 0.3 eV, the lowest energy that is looked at, so no onset is given. A clear window, in which it stays under 1 just above the plasmon, is looked for only where the plasmon lies under 5 eV.", "The absorption of a small sphere of it in water has no strong, clear peak between 0.5 and 5 eV, but rises to 72 μm² per μm³ by 5 eV. The sphere's plasmon needs ε₁ near −3.5 and a small ε₂.", "From 5.25 eV to 6.96 eV, ε₁ is negative for one polarisation and positive for another, and that is the widest of several such stretches. But to count as hyperbolic it has to be larger in size than ε₂ in both, and no such range is 0.05 eV wide. Within that stretch it comes nearest at 6.44 eV, where ε is −0.51 + 5.2i across c and 0.62 + 5.8i along c."]}, "run_times": {"this_property": ["r²SCAN single point with independent-particle optics (7 atoms, 512 k-points, 123 bands, k·p interpolation between the k-points): 79 s on 4 vCPUs (AMD EPYC)."]}}